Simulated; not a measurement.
{"formula": "SrNiIn6", "space_group": "P4/mmm", "property": "optical response and colour of a metal", "method": {"name": "r²SCAN", "program": "dft", "known_error": "In our tests on 21 metals, its reflectance near 633 nm missed the measured one by 4 percentage points in the median, but by 19 to 28 in copper, TiN and AuAl₂, and in an earlier test by 38 in VN."}, "notes": ["The spectrum is that of independent particles, without local fields or spin–orbit coupling. The free electrons' damping isn't calculated, but taken as 0.1 eV. The transitions between bands are smeared by 0.1 eV, and their lifetimes, which would smooth peaks and dips, are left out.", "A reflectance is a flat surface's at normal incidence, and the colour is that of its mirror reflection in daylight. They and ε are means over polarisations. The film is free-standing and has that mean ε, and the sunlight is AM1.5G. The sphere is far smaller than the wavelength, and a value for a range is a mean over photon energy.", "The lowest plasmon is taken as the first energy at which ε₁ rises through zero with an ε₂ under 2, or under 5 if that zero is sharp. The strongest peak of energy loss can lie far higher. Over 8 eV ε₁ often grazes zero, so the plasmon can be many eV wide, and another zero could have counted. Its energy hasn't been tested against measurement."], "structure": {"cell": {"a": 4.615, "c": 9.351}, "sites": [["Sr", "1a", 0, 0, 0], ["Ni", "1b", 0, 0, 0.5], ["In", "2h", 0.5, 0.5, 0.1481], ["In", "4i", 0, 0.5, 0.3431]], "relaxed_in": "r²SCAN", "starting_structure": "a calculated one from the Alexandria database"}, "values": {"unscreened_plasma_energy_of_free_electrons_eV": 5.09, "least_unscreened_plasma_energy_over_polarisations_eV": 4.38, "polarisation_of_plasmon_and_onset": "across c", "lowest_plasmon_eV": 11.67, "interband_onset_eV": null, "reflectance_percent": {"450 nm": 65, "550 nm": 64, "633 nm": 63, "650 nm": 63}, "permittivity_at_633_nm": {"ε1": -5.1, "ε2": 30}, "interband_ε2": {"0.5 eV": 66, "0.75 eV": 37, "1 eV": 26, "1.25 eV": 23, "1.5 eV": 23, "2 eV": 28, "3 eV": 15, "5 eV": 4.0}, "plasmonic_quality_−ε1/ε2_at_633_nm": 0.17, "colour_CIELAB": {"L*": 84, "a*": 0, "b*": 0, "C*": 0}, "sunlight_absorbed_by_an_opaque_piece_percent": 35, "daylight_through_a_10_nm_film_percent": 16, "width_of_hyperbolic_range_eV": 0.0, "absorption_of_a_small_sphere_in_water_um2_per_um3": {"400 to 700 nm": 12, "700 to 1350 nm": 5.3}, "mean_interband_ε2_from_800_to_2500_nm": 32}, "ground_state": {"method": "r²SCAN", "program": "dft", "energy_above_hull_meV_per_atom": 25, "magnetic_order": "none"}, "notes_on_the_results": {"notes": ["The free electrons' plasma energy is 5.09 eV (5.4 across c and 4.4 along c). The plasmon is given for light polarised across c, where the crystal conducts best. That polarisation's ε₁ first rises through zero at 1.55 eV, but with an ε₂ of 20 that is too damped to count as a plasmon. The lowest zero that is sharp, or has little loss, is the plasmon at 11.67 eV.", "Up to 8 eV, the mean ε₂ of the transitions between bands has a local peak of 33 at 1.8 eV. For light polarised across c, the ε₂ of the transitions between bands is already over 1 at 0.3 eV, the lowest energy that is looked at, so no onset is given. A clear window, in which it stays under 1 just above the plasmon, is looked for only where the plasmon lies under 5 eV.", "Between 0.5 and 5 eV, a small sphere of it in water absorbs with its most prominent peak at 1.56 eV, where its cross-section for each volume is 7.2 μm² per μm³ and ε is 0.43 + 20i for the polarisation that absorbs most. By 5 eV that cross-section has risen further, to 108. The sphere's plasmon needs ε₁ near −3.5 and a small ε₂.", "From 1.29 eV to 1.55 eV, ε₁ is negative for one polarisation and positive for another. But to count as hyperbolic it has to be larger in size than ε₂ in both, and no such range is 0.05 eV wide. Within that stretch it comes nearest at 1.51 eV, where ε is −1.7 + 20i across c and 2.4 + 30i along c."]}, "run_times": {"this_property": ["r²SCAN single point with independent-particle optics (8 atoms, 294 k-points, 147-point k-mesh for the optics, 120 bands, k·p interpolation between the k-points): 62 s on 4 vCPUs (AMD EPYC)."]}}